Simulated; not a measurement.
{"film": "amorphous In–Ga–Zn oxide (In:Ga:Zn = 1:1:4)", "defect": "an oxygen vacancy", "method": "Plane-wave PAW DFT in VASP 6.6.1, with the potentials In_d, Ga_d_GW, Zn, O and H, at 450 eV, in a periodic amorphous cell of about 72 metal atoms, made self-consistent at the one k-point (¼, ¼, ¼). Each run begins with a rough one in PBEsol, which in a charged cell gives a BRMIX warning, as it starts from neutral atoms. Every run is a single point at a structure that r²SCAN relaxed in our DFT code, in a cell that a learned potential had quenched. A defect's structure is a minimum from a search about one site. It needn't be the lowest there, nor its charge the stable one. The cell has one defect for about 100 O, and a uniform background cancels any charge. Its O are matched to the perfect film's by the least movement, which also names any vacant site, and a distance from the defect is from the nearest of that site and its H. The O K edge is the absorption of X-rays by one O's 1s electron, in the dipole approximation, as the mean of three polarisations. The cell is made self-consistent, without spin, with a whole 1s electron or half of one taken from that O and from the cell, in the meta-GGA r²SCAN or LAK. With that density held, the empty levels are found at four special k-points. A line's energy is its level, plus the cost in total energy of the whole hole in the same functional, plus one constant for each method, which puts crystalline ZnO's highest peak at 537.6 eV, the median of seven published spectra, which span 1.1 eV. Lines are Gaussians, 1 eV wide at half height, and there are no vibrations or excitations of a second electron. Everything is for 528 to 548 eV. The edge is where the cross-section first reaches 0.25 Mb, the mean energy is weighted by it, and a peak is a maximum that stands out by 3% of the highest. An initial-state shift is the depth of r²SCAN's 1s level with no hole, less the mean in the perfect cell. For that, the levels of the half of the atoms that lie furthest from the defect are aligned with the perfect cell's. The O is the hydroxyl's, or at a vacancy the one within 4 Å whose level the vacancy changes most, up or down. It's compared with the O at the same site of the perfect film. A film's spectrum would be the mean over all its O. In, Ga and Zn count as bonded to O within 2.65, 2.35 and 2.5 Å, and to H within 2.45, 2.2 and 2.25, and H to O within 1.3.", "film's_making": "The film is modelled by 6 cubic, periodic and stoichiometric cells of 156 atoms, with no surface and no hydrogen of their own. A learned potential cooled each from a melt, at 10 K/ps from 1,900 to 700 K, at no pressure. 2 more of this film's cells were dropped for beginning to crystallise. r²SCAN relaxed the cells to zero pressure, though a cube keeps a shear stress of about 1 GPa, and aged them: it put a vacancy (neutral, and +2) or a proton at each O, or a hydride beside each metal atom, relaxed, undid that and relaxed again, and kept any form that was over 0.04 eV lower with no O–O or metal–metal bond. A wider search can still find lower ones. A sputtered or ALD film isn't made so, and its structure may differ.", "known_errors": "At three sites in r²SCAN with a whole hole, a 3×3×3 mesh in place of the four k-points changed the cross-section by 1% on average, and moved the edge and peaks by at most 0.1 eV, though a faint peak can come or go. No larger cell was tried, and no second code has repeated a spectrum.", "lab_check": "Six measured peaks of crystalline β-Ga₂O₃, In₂O₃ and Mg(OH)₂ were compared with our nearest ones. On the scale that we had fixed beforehand, from the highest peaks of ZnO and MgO, r²SCAN's with a whole hole were 1.0 eV off on average, or 30% of the peaks' spacing, which misses our bar of 15%. That matched different peaks of MgO, so after seeing the spectra we set the scale here on ZnO alone. On it the miss is 0.5 eV (15%) with a whole hole in either functional, which is no fresh test. Half a hole does as well on the oxides, but gives no separate first peak in the hydroxide. The heights weren't checked, and we found no measured spectrum of a film like these or of a defect.", "series": "O K edges: oxygen vacancies in amorphous In–Ga–Zn oxide (In:Ga:Zn = 1:1:4)", "cell": {"name": "cell 1, site 83", "atoms_with_no_defect": "In12 Ga12 Zn48 O84", "side_Å": 12.49, "film's_density_g/cm³": 5.7}, "charge": "0", "metals_about_the_vacant_site_in_the_perfect_film": "Ga2Zn", "atoms_within_4_Å_of_the_defect_or_described_below,_by_their_numbers_in_this_cell,_xyz_in_Å": "the vacant site: 0.00 0.00 0.00; Ga 17: 0.95 0.52 -0.90; Ga 21: -0.33 0.61 1.49; Zn 40: -0.89 -1.37 -0.53; O 127: 0.17 1.70 -2.15; O 129: -2.66 -0.13 -0.87; O 131: 0.53 -2.59 0.98; O 83: 2.10 1.89 -0.24; O 78: 2.19 -0.53 -1.82; O 93: 0.78 -0.16 2.79; O 124: -2.10 0.24 2.01; O 110: -0.07 2.40 1.70; Ga 18: 1.66 -1.64 2.10; O 88: -0.32 -2.31 -2.17; O 153: 2.94 -0.76 1.06; Ga 23: -2.96 1.67 -0.72; O 98: -2.39 -2.61 0.09; Zn 32: 3.19 1.12 1.26; Zn 65: -3.36 -1.17 1.06; Zn 26: 1.56 -2.11 -2.75; Zn 71: 1.55 3.35 0.99; Zn 53: -0.88 1.16 -3.70", "O": "atom 131", "is": "the most changed O within 4 Å", "neighbours_(and_how_many_O_each_metal_has)": "Ga at 1.85 Å (4 O), Zn at 1.99 Å (4 O), Zn at 2.06 Å (4 O), Zn at 2.40 Å (4 O)", "from_the_defect_Å": 2.82, "in_the_perfect_film": "Ga at 1.82 Å (4 O), Zn at 1.96 Å (4 O), Zn at 1.98 Å (4 O)", "moved_from_there_Å": 0.27, "initial-state_shift_in_r²SCAN_eV": 0.1, "of_which_the_change_from_the_perfect_film_eV": 0.36, "absorption_in_the_perfect_film": {"cross-section_in_Mb_at_every_0.5_eV_from_528_eV": {"r²SCAN, whole hole": "0.00 0.00 0.00 0.00 0.00 0.01 0.03 0.07 0.18 0.38 0.61 0.84 1.00 1.05 1.01 0.91 0.85 0.87 0.97 1.02 0.87 0.62 0.50 0.47 0.44 0.41 0.38 0.36 0.36 0.37 0.41 0.42 0.40 0.35 0.30 0.29 0.30 0.31 0.33 0.36 0.38", "r²SCAN, half a hole": "0.00 0.00 0.00 0.00 0.01 0.02 0.05 0.11 0.22 0.36 0.50 0.66 0.83 0.96 1.00 0.96 0.98 1.09 1.21 1.29 1.13 0.84 0.72 0.66 0.59 0.55 0.51 0.47 0.46 0.50 0.54 0.53 0.47 0.39 0.35 0.34 0.34 0.34 0.38 0.41 0.41", "LAK, whole hole": "0.00 0.00 0.00 0.00 0.00 0.01 0.03 0.08 0.19 0.40 0.63 0.86 1.03 1.06 0.97 0.87 0.81 0.85 0.95 0.98 0.82 0.59 0.48 0.46 0.43 0.40 0.36 0.34 0.34 0.36 0.39 0.40 0.38 0.34 0.30 0.28 0.29 0.31 0.33 0.36 0.37"}, "peaks_in_eV_(and_Mb)": {"r²SCAN, whole hole": "534.5 (1.05), 537.4 (1.02), 543.4 (0.42)", "r²SCAN, half a hole": "534.9 (1.00), 537.5 (1.29), 543.1 (0.54)", "LAK, whole hole": "534.3 (1.06), 537.3 (0.99), 543.4 (0.40)"}, "edge_eV": {"r²SCAN, whole hole": 532.19, "r²SCAN, half a hole": 532.11, "LAK, whole hole": 532.15}, "mean_energy_eV": {"r²SCAN, whole hole": 538.41, "r²SCAN, half a hole": 538.74, "LAK, whole hole": 538.36}}, "absorption_with_the_defect": {"cross-section_in_Mb_at_every_0.5_eV_from_528_eV": {"r²SCAN, whole hole": "0.00 0.00 0.00 0.00 0.00 0.01 0.04 0.09 0.24 0.48 0.67 0.84 1.00 1.10 1.04 0.93 0.88 0.83 0.90 0.95 0.81 0.58 0.44 0.41 0.42 0.45 0.48 0.48 0.45 0.42 0.44 0.45 0.41 0.33 0.27 0.26 0.26 0.27 0.30 0.32 0.33", "r²SCAN, half a hole": "0.00 0.00 0.00 0.00 0.01 0.03 0.06 0.15 0.30 0.45 0.61 0.73 0.89 1.06 1.10 1.06 0.98 0.99 1.15 1.26 1.06 0.77 0.61 0.55 0.56 0.59 0.62 0.61 0.55 0.56 0.60 0.56 0.46 0.36 0.32 0.31 0.30 0.32 0.35 0.37 0.38", "LAK, whole hole": "0.00 0.00 0.00 0.00 0.00 0.01 0.05 0.11 0.27 0.49 0.68 0.86 1.03 1.09 0.97 0.87 0.83 0.79 0.87 0.92 0.78 0.56 0.43 0.40 0.41 0.44 0.46 0.45 0.43 0.40 0.42 0.44 0.40 0.33 0.26 0.26 0.26 0.27 0.30 0.32 0.33"}, "peaks_in_eV_(and_Mb)": {"r²SCAN, whole hole": "534.5 (1.10), 537.4 (0.96), 541.3 (0.48), 543.4 (0.45)", "r²SCAN, half a hole": "534.9 (1.10), 537.4 (1.26), 541.2 (0.63), 543.0 (0.60)", "LAK, whole hole": "534.4 (1.09), 537.4 (0.92), 541.1 (0.46), 543.4 (0.44)"}, "edge_eV": {"r²SCAN, whole hole": 532.02, "r²SCAN, half a hole": 531.84, "LAK, whole hole": 531.96}, "mean_energy_eV": {"r²SCAN, whole hole": 538.29, "r²SCAN, half a hole": 538.56, "LAK, whole hole": 538.25}}, "change_from_the_perfect_film_eV": {"edge": {"r²SCAN, whole hole": -0.17, "r²SCAN, half a hole": -0.27, "LAK, whole hole": -0.2}, "mean energy": {"r²SCAN, whole hole": -0.12, "r²SCAN, half a hole": -0.19, "LAK, whole hole": -0.12}}, "run_times": ["r²SCAN ground state, with core levels and field gradients, in VASP, 2 runs (155 to 156 atoms): 685 to 739 s each on 16 vCPUs (AMD EPYC).", "r²SCAN single point with a core hole, and its absorption at that density, in VASP, 2 runs (155 to 156 atoms): 1,475 to 2,092 s each on 16 vCPUs (AMD EPYC).", "r²SCAN single point with half a core hole, and its absorption at that density, in VASP, 2 runs (155 to 156 atoms): 1,817 to 1,866 s each on 16 vCPUs (Intel Xeon).", "LAK single point with a core hole, and its absorption at that density, in VASP, 2 runs (155 to 156 atoms): 2,302 to 2,588 s each on 16 vCPUs (AMD EPYC, Intel Xeon).", "LAK ground state, with core levels and field gradients, in VASP, 2 runs (155 to 156 atoms): 503 to 659 s each on 16 vCPUs (Intel Xeon)."]}